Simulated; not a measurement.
{"formula": "Y2MgPt4Si3", "space_group": "P-4m2", "property": "electric field gradients and quadrupole couplings", "method": {"name": "r²SCAN", "program": "dft", "known_error": "In our tests on 74 crystals, 83 quadrupole couplings of various elements lay typically 10% from the measured ones, and within 25% four times in five, though small ones can be far off."}, "notes": ["Spin–orbit coupling is left out, which can move the gradients at and beside Pt. In our tests it moved some heavy elements' by next to nothing, and Bi's in Bi₂Se₃ by over half."], "caution": "Some of these results are doubtful; see the notes after them.", "values": {"sites": null}, "structure": {"cell": {"a": 4.157, "c": 10.244}, "sites": [["Y", "2g", 0, 0.5, 0.255], ["Mg", "1a", 0, 0, 0], ["Pt", "1c", 0.5, 0.5, 0.5], ["Pt", "1d", 0, 0, 0.5], ["Pt", "2g", 0, 0.5, 0.8566], ["Si", "1b", 0.5, 0.5, 0], ["Si", "2g", 0, 0.5, 0.629]], "relaxed_in": "r²SCAN", "starting_structure": "a calculated one from the Alexandria database"}, "ground_state": {"method": "r²SCAN", "program": "dft", "energy_above_hull_meV_per_atom": 31, "magnetic_order": "none"}, "notes_on_the_results": {"notes": ["The gradients are for atoms at rest. Vzz is the tensor's principal value of largest size, in 10²¹ V/m², and η its asymmetry. A site's number counts its element's sites in the structure's order. None is given as a value, since a gradient at Pt didn't settle.", "The gradient at Pt1 didn't settle, since its Vzz of about −1.54 changes by 0.44 on a coarser mesh of k-points.", "At Pt2, Vzz = −1.45 along c and η = 0.", "At Pt3, Vzz = +24.3 at right angles to c and η = 0.58.", "By Löwdin's projections, Pt2's d orbitals hold 8.99 electrons, and dxy + dx²−y² − (dxz + dyz)/2 − dz² is −0.01, with z along the axis of Vzz; Pt3's d orbitals hold 9.11 electrons, and dxy + dx²−y² − (dxz + dyz)/2 − dz² is −0.12, with z along the axis of Vzz. These counts move charge from anions to cations, so they compare only between sites with like neighbours, and to about 0.03 electron. A positive imbalance makes Vzz more positive, but uneven p orbitals, which aren't counted, often outweigh it.", "Vzz at other sites: Y +4.27, Mg −0.39, Si1 +1.33, Si2 −1.42.", "At another element's site that isn't called unsure, a coarser mesh of k-points may change the gradient by up to a quarter, or by 0.04 × 10²¹ V/m² where it is small."]}, "run_times": {"this_property": ["r²SCAN single point with electric field gradients (10 atoms, 2,250 k-points, 800 eV cutoff): 62 s on 16 vCPUs (AMD EPYC).", "r²SCAN single point with electric field gradients (10 atoms, 1,024 k-points, 800 eV cutoff): 91 s on 4 vCPUs (AMD EPYC).", "r²SCAN single point (10 atoms, 486 k-points): 29 s on 4 vCPUs (AMD EPYC).", "Together these used 25 vCPU-minutes."]}}